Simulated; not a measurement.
{"formula": "ScAg2", "space_group": "I4/mmm", "property": "formation and cohesive energy", "units": {"formation energy": "eV per atom", "cohesive energy": "eV per atom"}, "notes": ["These energies are for 0 K, without zero-point motion, and without spin–orbit coupling unless their method names it.", "The starting structure is a calculated one from the Materials Project, with 3 atoms in the primitive cell.", "A method without structure_from relaxed the crystal itself. Its time sums all of its runs on this crystal, with any search of magnetic orders. A method with structure_from starts from that ground state, whose runs its time leaves out, and so does one with relaxed_again_from, which then relaxes the crystal by its own method. Runs on elements and free atoms, which many crystals share, are mostly left out too. Machines differ, so like runs' times can differ severalfold. K-points are counted before symmetry."], "calculated": {"learned potentials": [{"method": "MACE-MPA-0 (a learned potential that was trained on PBE), at its own relaxed structure and not DFT's", "program": "UPET 0.3.1; MACE 0.3.16; ASE 3.30", "values": {"formation energy": -0.309}, "vCPU_hours": 0.28, "longest_run": "The learned potentials MACE-MPA-0, PET-MAD, PET-OMat and PET-OMATPES, relaxation in each (11 atoms): 32 s on 4 vCPUs (Intel Xeon)", "time_is_shared_with": ["PET-MAD", "PET-OMATPES", "PET-OMat"]}, {"method": "PET-MAD (a learned potential that was trained on r²SCAN), at its own relaxed structure and not DFT's", "program": "UPET 0.3.1; MACE 0.3.16; ASE 3.30", "values": {"formation energy": -0.283}, "vCPU_hours": 0.28, "longest_run": "The learned potentials MACE-MPA-0, PET-MAD, PET-OMat and PET-OMATPES, relaxation in each (11 atoms): 32 s on 4 vCPUs (Intel Xeon)", "time_is_shared_with": ["PET-OMATPES", "PET-OMat", "MACE-MPA-0"]}, {"method": "PET-OMat (a learned potential that was trained on PBE), at its own relaxed structure and not DFT's", "program": "UPET 0.3.1; MACE 0.3.16; ASE 3.30", "values": {"formation energy": -0.313}, "vCPU_hours": 0.28, "longest_run": "The learned potentials MACE-MPA-0, PET-MAD, PET-OMat and PET-OMATPES, relaxation in each (11 atoms): 32 s on 4 vCPUs (Intel Xeon)", "time_is_shared_with": ["PET-MAD", "PET-OMATPES", "MACE-MPA-0"]}, {"method": "PET-OMATPES (a learned potential that was trained on r²SCAN), at its own relaxed structure and not DFT's", "program": "UPET 0.3.1; MACE 0.3.16; ASE 3.30", "values": {"formation energy": -0.292}, "vCPU_hours": 0.28, "longest_run": "The learned potentials MACE-MPA-0, PET-MAD, PET-OMat and PET-OMATPES, relaxation in each (11 atoms): 32 s on 4 vCPUs (Intel Xeon)", "time_is_shared_with": ["PET-MAD", "PET-OMat", "MACE-MPA-0"]}], "the local density approximation": [{"method": "LDA", "program": "our DFT code", "notes": ["Its PAW files were made for PBE, and in tests two programs' LDA formation energies typically differed by 0.01 eV per atom, and by 0.02 in oxides."], "values": {"formation energy": -0.37}, "vCPU_hours": 0.072, "longest_run": "Our DFT code, LDA single point with band energies (3 atoms, 864 k-points, bands at 348 k-points): 19 s on 4 vCPUs (Intel Xeon)"}], "GGAs": [{"method": "AM05", "program": "VASP 6.6.1", "values": {"formation energy": -0.326}}, {"method": "BLYP", "program": "our DFT code", "values": {"formation energy": -0.34}, "vCPU_hours": 0.18, "longest_run": "Our DFT code, BLYP single point with band energies (3 atoms, 864 k-points, bands at 336 k-points): 34 s on 4 vCPUs (Intel Xeon)"}, {"method": "PBE", "program": "VASP 6.6.1", "values": {"formation energy": -0.314}}, {"method": "PBE", "program": "our DFT code", "values": {"formation energy": -0.316}, "vCPU_hours": 0.18, "longest_run": "Our DFT code, PBE single point with band energies (3 atoms, 864 k-points, bands at 336 k-points): 32 s on 4 vCPUs (Intel Xeon)"}, {"method": "PBEsol", "program": "our DFT code", "values": {"formation energy": -0.342}, "vCPU_hours": 0.07, "longest_run": "Our DFT code, PBEsol relaxation (3 atoms, 4,000 k-points, 6 steps): 15 s on 4 vCPUs (Intel Xeon)"}, {"method": "PBEsol", "program": "VASP 6.6.1", "values": {"formation energy": -0.345}}, {"method": "revPBE", "program": "our DFT code", "notes": ["Its formation energy is from hcp Sc (space group P6_3/mmc, ferromagnetic in revPBE, unlike the real metal) and fcc Ag (space group Fm-3m)."], "values": {"formation energy": -0.296}, "vCPU_hours": 0.17, "longest_run": "Our DFT code, revPBE single point with band energies (3 atoms, 864 k-points, bands at 336 k-points): 31 s on 4 vCPUs (Intel Xeon)"}, {"method": "RPBE", "program": "our DFT code", "notes": ["Its formation energy is from hcp Sc (space group P6_3/mmc, ferromagnetic in RPBE, unlike the real metal) and fcc Ag (space group Fm-3m)."], "values": {"formation energy": -0.288}, "vCPU_hours": 0.17, "longest_run": "Our DFT code, RPBE single point (6 atoms, 288 k-points, spin-polarised, light settings): 27 s on 4 vCPUs (Intel Xeon)"}], "GGAs with dispersion forces": [{"method": "BEEF-vdW", "program": "VASP 6.6.1", "notes": ["Its formation energy is from hcp Sc (space group P6_3/mmc, ferromagnetic in BEEF-vdW, unlike the real metal) and fcc Ag (space group Fm-3m)."], "values": {"formation energy": -0.265}}, {"method": "optB86b-vdW", "program": "VASP 6.6.1", "values": {"formation energy": -0.337}}, {"method": "optB88-vdW", "program": "VASP 6.6.1", "values": {"formation energy": -0.347}}, {"method": "PBE+D3", "program": "our DFT code", "values": {"formation energy": -0.331}, "vCPU_hours": 0.076, "longest_run": "Our DFT code, PBE+D3 relaxation (3 atoms, 4,000 k-points, 6 steps): 18 s on 4 vCPUs (Intel Xeon)"}, {"method": "rev-vdW-DF2", "program": "VASP 6.6.1", "values": {"formation energy": -0.34}}, {"method": "revPBE+D3", "program": "our DFT code", "values": {"formation energy": -0.326}, "vCPU_hours": 0.074, "longest_run": "Our DFT code, revPBE+D3 relaxation (3 atoms, 4,000 k-points, 6 steps): 17 s on 4 vCPUs (Intel Xeon)"}, {"method": "rVV10", "program": "VASP 6.6.1", "values": {"formation energy": -0.307}}, {"method": "vdW-DF-cx", "program": "VASP 6.6.1", "values": {"formation energy": -0.345}}, {"method": "vdW-DF2", "program": "VASP 6.6.1", "values": {"formation energy": -0.305}}, {"method": "vdW-DF3-opt2", "program": "VASP 6.6.1", "values": {"formation energy": -0.343}}, {"method": "BEEF-vdW, with its ensemble's spread", "program": "VASP 6.6.1", "relaxed_again_from": "r²SCAN", "uncertainty_of_the_calculation": {"formation energy": 0.1}, "values": {"formation energy": -0.265}}], "meta-GGAs": [{"method": "LAK", "program": "VASP 6.6.1", "notes": ["Its formation energy is from hcp Sc (space group P6_3/mmc, ferromagnetic in LAK, unlike the real metal) and fcc Ag (space group Fm-3m)."], "values": {"formation energy": -0.13}}, {"method": "MS2", "program": "VASP 6.6.1", "notes": ["Its formation energy is from hcp Sc (space group P6_3/mmc, ferromagnetic in MS2, unlike the real metal) and fcc Ag (space group Fm-3m)."], "values": {"formation energy": -0.323}}, {"method": "revTPSS", "program": "VASP 6.6.1", "notes": ["In our tests this functional took one or more elements, which it isn't run on, to energies that seem too low by over 0.1 eV per atom. A compound could do the same."], "values": {"formation energy": -0.308}}, {"method": "r²SCAN", "program": "our DFT code", "notes": ["Its formation energy is from hcp Sc (space group P6_3/mmc, ferromagnetic in r²SCAN, unlike the real metal; the moments lower it by about 40 meV per atom) and fcc Ag (space group Fm-3m)."], "values": {"formation energy": -0.292, "cohesive energy": 3.55}, "vCPU_hours": 0.13, "longest_run": "Our DFT code, r²SCAN single point (6 atoms, 288 k-points, spin-polarised, light settings): 15 s on 4 vCPUs (AMD EPYC)"}, {"method": "r²SCAN", "program": "VASP 6.6.1", "notes": ["Its formation energy is from hcp Sc (space group P6_3/mmc, ferromagnetic in r²SCAN, unlike the real metal; the moments lower it by about 40 meV per atom) and fcc Ag (space group Fm-3m)."], "values": {"formation energy": -0.292, "cohesive energy": 3.54}}, {"method": "r²SCAN", "program": "ABINIT 10.8.3", "notes": ["Its formation energy is from hcp Sc (space group P6_3/mmc, ferromagnetic in r²SCAN, unlike the real metal; the moments lower it by about 40 meV per atom) and fcc Ag (space group Fm-3m)."], "values": {"formation energy": -0.298}}, {"method": "r²SCAN+D3", "program": "our DFT code", "notes": ["Its formation energy is from hcp Sc (space group P6_3/mmc, ferromagnetic in r²SCAN+D3, unlike the real metal; the moments lower it by about 40 meV per atom) and fcc Ag (space group Fm-3m)."], "values": {"formation energy": -0.302}, "vCPU_hours": 0.087, "longest_run": "Our DFT code, r²SCAN+D3 single point with band energies (3 atoms, 864 k-points, bands at 348 k-points): 18 s on 4 vCPUs (Intel Xeon)"}, {"method": "r²SCAN+D4", "program": "our DFT code", "notes": ["Its formation energy is from hcp Sc (space group P6_3/mmc, ferromagnetic in r²SCAN+D4, unlike the real metal; the moments lower it by about 40 meV per atom) and fcc Ag (space group Fm-3m)."], "values": {"formation energy": -0.291}, "vCPU_hours": 0.089, "longest_run": "Our DFT code, r²SCAN+D4 single point with band energies (3 atoms, 864 k-points, bands at 348 k-points): 18 s on 4 vCPUs (Intel Xeon)"}, {"method": "r²SCAN+rVV10", "program": "our DFT code", "notes": ["Its formation energy is from hcp Sc (space group P6_3/mmc, ferromagnetic in r²SCAN+rVV10, unlike the real metal; the moments lower it by about 40 meV per atom) and fcc Ag (space group Fm-3m)."], "values": {"formation energy": -0.293, "cohesive energy": 3.81}, "vCPU_hours": 0.057, "longest_run": "Our DFT code, r²SCAN+rVV10 relaxation (3 atoms, 4,000 k-points, 5 steps): 17 s on 4 vCPUs (AMD EPYC 9R45)"}, {"method": "SCAN", "program": "VASP 6.6.1", "notes": ["Its formation energy is from hcp Sc (space group P6_3/mmc, ferromagnetic in SCAN, unlike the real metal) and fcc Ag (space group Fm-3m)."], "values": {"formation energy": -0.359}}], "hybrid functionals": [{"method": "B3LYP", "program": "our DFT code", "notes": ["Its formation energy is from hcp Sc (space group P6_3/mmc, ferromagnetic in the lowest state that our search found in B3LYP, unlike the real metal) and fcc Ag (space group Fm-3m)."], "values": {"formation energy": -0.327}, "vCPU_hours": 21, "longest_run": "Our DFT code, B3LYP relaxation (3 atoms, 512 k-points, 5 steps): 78 min on 16 vCPUs (AMD EPYC)"}, {"method": "HSE06", "program": "our DFT code", "notes": ["Its formation energy is from hcp Sc (space group P6_3/mmc, ferromagnetic in the lowest state that our search found in HSE06, unlike the real metal; the moments lower it by about 60 meV per atom) and fcc Ag (space group Fm-3m)."], "values": {"formation energy": -0.294}, "vCPU_hours": 20, "longest_run": "Our DFT code, HSE06 relaxation (3 atoms, 512 k-points, 5 steps): 73 min on 16 vCPUs (AMD EPYC)"}, {"method": "HSE06", "program": "VASP 6.6.1", "notes": ["Its formation energy is from hcp Sc (space group P6_3/mmc, ferromagnetic in the lowest state that our search found in HSE06, unlike the real metal; the moments lower it by about 60 meV per atom) and fcc Ag (space group Fm-3m)."], "values": {"formation energy": -0.292}}, {"method": "HSE06+D3", "program": "our DFT code", "notes": ["Its formation energy is from hcp Sc (space group P6_3/mmc, ferromagnetic in the lowest state that our search found in HSE06+D3, unlike the real metal; the moments lower it by about 60 meV per atom) and fcc Ag (space group Fm-3m)."], "values": {"formation energy": -0.327}, "vCPU_hours": 11, "longest_run": "Our DFT code, HSE06+D3 relaxation (3 atoms, 512 k-points, 5 steps): 41 min on 16 vCPUs (AMD EPYC)"}, {"method": "HSEsol", "program": "our DFT code", "notes": ["Its formation energy is from hcp Sc (space group P6_3/mmc, ferromagnetic in the lowest state that our search found in HSEsol, unlike the real metal) and fcc Ag (space group Fm-3m)."], "values": {"formation energy": -0.326}, "vCPU_hours": 10, "longest_run": "Our DFT code, HSEsol relaxation (3 atoms, 512 k-points, 5 steps): 39 min on 16 vCPUs (AMD EPYC)"}, {"method": "PBE0", "program": "our DFT code", "notes": ["Its formation energy is from hcp Sc (space group P6_3/mmc, ferromagnetic in the lowest state that our search found in PBE0, unlike the real metal) and fcc Ag (space group Fm-3m)."], "values": {"formation energy": -0.296}, "vCPU_hours": 11, "longest_run": "Our DFT code, PBE0 relaxation (3 atoms, 512 k-points, 5 steps): 42 min on 16 vCPUs (AMD EPYC)"}, {"method": "r²SCAN0", "program": "our DFT code", "notes": ["Its formation energy is from hcp Sc (space group P6_3/mmc, ferromagnetic in the lowest state that our search found in r²SCAN0, unlike the real metal) and fcc Ag (space group Fm-3m)."], "values": {"formation energy": -0.282}, "vCPU_hours": 15, "longest_run": "Our DFT code, r²SCAN0 relaxation (3 atoms, 512 k-points, 4 steps): 55 min on 16 vCPUs (AMD EPYC)"}, {"method": "r²SCANh", "program": "our DFT code", "notes": ["Its formation energy is from hcp Sc (space group P6_3/mmc, ferromagnetic in the lowest state that our search found in r²SCANh, unlike the real metal; the moments lower it by about 75 meV per atom) and fcc Ag (space group Fm-3m)."], "values": {"formation energy": -0.289}, "vCPU_hours": 15, "longest_run": "Our DFT code, r²SCANh relaxation (3 atoms, 512 k-points, 4 steps): 54 min on 16 vCPUs (AMD EPYC)"}], "the RPA": [{"method": "RPA", "program": "VASP 6.6.1", "structure_from": "r²SCAN", "uncertainty_of_the_calculation": {"formation energy": 0.03, "cohesive energy": 0.12}, "notes": ["The RPA's orbitals, r²SCAN's and not PBEsol's, were chosen here partly because they matched measured energies and volumes slightly better, in tests that may have included this crystal."], "values": {"formation energy": -0.29, "cohesive energy": 3.43}}]}, "without_a_value": [{"methods": ["r²SCAN-L in VASP"], "why": "Our set-up doesn't run it."}, {"methods": ["OFR2 in VASP"], "why": "Our set-up doesn't run it."}, {"methods": ["AFQMC on cohesion, on r²SCAN in our DFT code"], "why": "Our set-up doesn't run it: As it's set up here, AFQMC walks closed shells at one k-point, so it takes only an insulator without moments, and this crystal isn't one."}, {"methods": ["diffusion Monte Carlo on cohesion, on r²SCAN in our DFT code"], "why": "Our set-up doesn't run it: As it's set up here, diffusion Monte Carlo takes only an insulator without moments, and this crystal isn't one."}]}